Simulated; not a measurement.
{"conductor": "CoSi2 (fluorite)", "boundary": "Σ51 (117)[1-10] symmetric tilt boundary", "disorientation_deg": 22.8, "series": ["The resistance of grain boundaries in CoSi2 (fluorite): symmetric tilt about [1-10]", "The resistance of the Σ51 (117)[1-10] symmetric tilt boundary in cubic conductors"], "method": "Landauer transmission at zero bias between two semi-infinite perfect crystals, from plane-wave PAW DFT in our DFT code, in r²SCAN, PBEsol and LAK (the meta-GGA of Lebeda, Aschebrock and Kümmel), all on one structure. The junction's potential comes from a slab of 437 atoms, with about 15 Å or more of each crystal, k-points that span 57 Å or more, Fermi–Dirac occupations at 300 K and no search for lower electronic states. Each crystal's potential comes from a bulk run of its own. The plane waves fade out smoothly around 510 eV in r²SCAN, 390 eV in PBEsol and 570 eV in LAK. The conductance per area, G, is averaged over the electrons' energies at 300 K, with the atoms at rest, and is summed over 241 inequivalent k-points in r²SCAN, which the program refined. With G₁ and G₂ the perfect crystals' ballistic conductances, the specific resistance is 1/G − (1/G₁ + 1/G₂)/2, a formula that takes the arriving electrons' directions to be randomised. 1 fΩ m² is 10⁻¹⁵ Ω m². In r²SCAN, PBEsol and LAK we left out the program's second self-consistent run, at 300 K and on refined k-points.", "structure_found_by": "The clean boundary is flat, ordered and at 0 K. 2,845 trials on interatomic potentials, ranked by the learned potential PET-MAD, proposed its forms, at the crystal's own composition. r²SCAN relaxed the best in a periodic bicrystal, whose boundaries are about 12 Å apart, and this is the lowest that ended soundly, or the simplest that ties with it. It was then set between two perfect crystals at r²SCAN's lattice, which were held at the offset of that bicrystal's grains, and r²SCAN relaxed the 24 Å between them again, in a slab with about 7 Å or more of each.", "tests": "On 15 ordered grain boundaries in 11 conductors, 25 Å of each crystal in the slab changed the resistance by at most 0.5%. Relaxing a region about 10 Å thicker around each of those boundaries changed its resistance by at most 2%. As a second code, SIESTA with TBtrans repeated 200 of our smaller ordered boundaries in PBEsol, on the same structures and by the same formula. Of those, 95 had a guest, and 183 were drawn at random. It gave no result on 2 more. Our DFT code's whole resistance differed from SIESTA's by a median 1.3%, and by at most 20%.", "lab_check": "We found no usable measurement of the resistance of a boundary or fault in such a compound. On elemental metals' clean boundaries this method missed its lab check, as in earlier studies, since real polycrystals resisted up to several times as much.", "doubts": ["Some of these results are doubtful; see the notes after them."], "results": {"r²SCAN": {"specific_resistance_fOhm_m2": 1.96, "conductance_per_fOhm_m2": 0.3112, "perfect_crystal's_ballistic_conductance_per_fOhm_m2": 0.795, "percent_of_channels_reflected": 60.9, "program's_estimate_of_the_k_sum's_error_in_the_conductance_percent": 0.7}, "PBEsol": {"specific_resistance_fOhm_m2": 1.88, "conductance_per_fOhm_m2": 0.3205, "perfect_crystal's_ballistic_conductance_per_fOhm_m2": 0.806, "percent_of_channels_reflected": 60.3, "program's_estimate_of_the_k_sum's_error_in_the_conductance_percent": 0.6}, "LAK": {"specific_resistance_fOhm_m2": 2.05, "conductance_per_fOhm_m2": 0.3011, "perfect_crystal's_ballistic_conductance_per_fOhm_m2": 0.785, "percent_of_channels_reflected": 61.6, "program's_estimate_of_the_k_sum's_error_in_the_conductance_percent": 0.6}}, "range_across_methods_as_percent_of_their_mean": 8.5, "resistivity_that_one_such_boundary_across_a_line_every_10_nm_would_add_uOhm_cm": {"r²SCAN": 19.6, "PBEsol": 18.8, "LAK": 20.5}, "copper_calculated_likewise": {"boundary": "Σ5 (210)[001] symmetric tilt boundary", "specific_resistance_fOhm_m2": {"r²SCAN": 0.142, "PBEsol": 0.14, "LAK": 0.146}, "this_boundary's_over_that": {"r²SCAN": 14, "PBEsol": 13, "LAK": 14}}, "the_boundary": {"about": "In r²SCAN, for the clean boundary in the periodic bicrystal. A bond joins unlike atoms within 2.88 Å. An atom is disturbed if its neighbours lie, as a root mean square, over a tenth of the shortest bond from their places in either grain. The grains are distorted even in their middles, so the bicrystal's two boundaries interact. ", "lattice_constants_A": [5.316, 5.316, 5.316], "energy_J_m2": 1.118, "excess_volume_A3_per_A2": 0.1, "repeat's_area_A2": 100.9, "the_boundary's_plane_is": "no mirror or glide plane", "disturbed_atoms_per_nm2": 56.5, "net_bonds_missing_per_nm2": -2.0, "shortest_distances_A": {"bicrystal": {"Co–Co": 2.56, "Co–Si": 2.17, "Si–Si": 2.29}, "bulk": {"Co–Co": 3.76, "Co–Si": 2.3, "Si–Si": 2.66}}}, "its_electrons": {"method": "r²SCAN", "percent_reflected_at_0.15_eV_below_the_Fermi_level_at_it_and_0.15_eV_above": [60, 61, 60], "least_and_most_Bader_charge_e": {"between_the_crystals": {"Si": [0.02, 0.64], "Co": [-1.29, -0.34]}, "in_the_lower_crystal": {"Si": 0.58, "Co": -1.16}}}, "structure": {"repeat_in_the_plane_A": [[7.5173, 0.0, 0.0], [-1.8793, 13.4211, 0.0]], "lower_crystal": {"fills_the_heights_below_A": 0.272, "vectors_A": [[-3.7587, 0.0, 0.0], [1.8793, -13.4211, 0.0], [0.0, 3.6842, 0.7443]], "atoms_A": [["Co", 6.578, 1.217, 4.644], ["Si", 6.578, 2.796, 6.319], ["Si", 6.578, 5.954, 9.669]]}, "atoms_between_A": [["Si", 2.819, 0.163, 0.372], ["Si", 6.578, 0.163, 0.373], ["Si", 0.94, 2.01, 0.749], ["Si", 4.699, 2.008, 0.748], ["Co", 2.82, 9.643, 0.924], ["Co", -0.94, 9.642, 0.924], ["Si", 2.82, 3.851, 1.112], ["Si", 6.579, 3.851, 1.112], ["Si", 0.94, 5.704, 1.482], ["Si", 4.699, 5.702, 1.482], ["Co", 2.819, 13.313, 1.669], ["Co", -0.939, 13.314, 1.668], ["Si", 2.82, 7.539, 1.849], ["Si", -0.94, 7.539, 1.849], ["Si", 0.94, 9.382, 2.22], ["Si", 4.698, 9.382, 2.221], ["Co", 4.699, 3.597, 2.417], ["Co", 0.941, 3.599, 2.42], ["Si", 2.819, 11.212, 2.609], ["Si", -0.939, 11.212, 2.608], ["Si", 0.94, 13.037, 2.963], ["Si", 4.699, 13.038, 2.963], ["Co", 4.699, 7.286, 3.154], ["Co", 0.94, 7.288, 3.151], ["Si", 4.699, 1.482, 3.321], ["Si", 0.941, 1.482, 3.323], ["Si", 2.82, 3.347, 3.716], ["Si", 6.578, 3.348, 3.716], ["Co", 4.699, 10.938, 3.916], ["Co", 0.94, 10.937, 3.916], ["Si", 4.7, 5.182, 4.086], ["Si", 0.941, 5.185, 4.091], ["Si", 2.817, 7.032, 4.452], ["Si", -0.937, 7.033, 4.454], ["Co", 6.577, 1.203, 4.616], ["Co", 2.822, 1.201, 4.617], ["Si", 4.699, 8.839, 4.867], ["Si", 0.941, 8.837, 4.872], ["Si", 2.82, 10.672, 5.238], ["Si", -0.939, 10.672, 5.239], ["Co", 6.574, 4.956, 5.41], ["Co", 2.825, 4.957, 5.41], ["Si", 4.699, 12.518, 5.581], ["Si", 0.941, 12.515, 5.584], ["Si", 4.7, 0.93, 5.905], ["Si", 0.94, 0.918, 5.895], ["Co", -0.944, 8.554, 6.179], ["Co", 2.825, 8.553, 6.178], ["Si", 6.572, 2.826, 6.23], ["Si", 2.826, 2.826, 6.229], ["Si", 0.94, 4.712, 6.705], ["Si", 4.699, 4.712, 6.718], ["Co", 2.823, 12.248, 6.923], ["Co", -0.942, 12.248, 6.925], ["Si", 6.576, 6.475, 7.143], ["Si", 2.823, 6.476, 7.144], ["Si", 4.699, 8.266, 7.498], ["Si", 0.94, 8.279, 7.488], ["Co", 0.94, 2.575, 7.485], ["Co", 4.699, 2.586, 7.515], ["Si", -0.946, 10.124, 7.858], ["Si", 2.827, 10.122, 7.859], ["Si", 4.7, 11.988, 8.204], ["Si", 0.94, 12.006, 8.2], ["Si", 4.7, 0.497, 8.449], ["Si", 0.94, 0.498, 8.455], ["Co", 0.941, 6.192, 8.524], ["Co", 4.7, 6.177, 8.567], ["Si", 2.814, 2.303, 8.717], ["Si", 6.584, 2.301, 8.722], ["Co", 0.937, 9.845, 9.169], ["Co", 4.703, 9.803, 9.201], ["Si", 0.94, 3.999, 9.287], ["Si", 4.698, 4.0, 9.345], ["Si", 2.829, 5.938, 9.748], ["Si", 6.57, 5.933, 9.749], ["Co", 6.571, 0.359, 9.872], ["Co", 2.828, 0.375, 9.881], ["Si", 0.934, 7.795, 10.237], ["Si", 4.706, 7.74, 10.324], ["Si", 2.815, 9.486, 10.519], ["Si", -0.934, 9.529, 10.542], ["Si", 4.713, 11.485, 10.675], ["Si", 0.926, 11.494, 10.671], ["Co", 2.795, 3.405, 10.7], ["Co", 6.599, 3.422, 10.698], ["Si", 2.821, 13.216, 10.824], ["Si", -0.939, 13.285, 10.846], ["Co", 2.798, 7.461, 11.809], ["Co", -0.913, 7.478, 11.81], ["Si", 2.155, 5.281, 11.883], ["Si", -0.27, 5.291, 11.887], ["Si", 4.699, 3.381, 11.903], ["Co", 2.818, 11.249, 11.93], ["Co", -0.939, 11.321, 11.974], ["Si", 0.938, 3.11, 12.053], ["Si", 6.509, 1.363, 12.081], ["Si", 2.886, 1.365, 12.083], ["Si", -0.94, 13.283, 13.14], ["Si", 2.821, 13.059, 13.161], ["Si", 4.701, 7.63, 13.224], ["Si", 0.931, 11.351, 13.25], ["Si", 4.707, 11.33, 13.255], ["Si", -0.937, 9.423, 13.252], ["Si", 2.819, 9.405, 13.253], ["Co", 2.857, 3.627, 13.261], ["Co", 6.543, 3.63, 13.261], ["Si", 0.941, 7.671, 13.32], ["Co", 4.705, 1.9, 13.694], ["Si", 2.838, 5.93, 14.06], ["Si", 6.562, 5.929, 14.064], ["Co", 2.852, 0.152, 14.19], ["Co", 6.546, 0.135, 14.198], ["Si", 4.7, 4.152, 14.593], ["Si", 0.941, 4.016, 14.619], ["Co", 4.701, 9.514, 14.644], ["Co", 0.939, 9.574, 14.662], ["Si", 6.652, 2.241, 15.1], ["Si", 2.746, 2.246, 15.103], ["Co", 4.7, 6.376, 15.235], ["Co", 0.942, 6.292, 15.268], ["Si", 0.942, 0.412, 15.513], ["Si", 4.697, 0.333, 15.561], ["Si", 0.942, 11.809, 15.747], ["Si", 4.697, 11.795, 15.747], ["Si", -0.938, 10.004, 16.024], ["Si", 2.818, 9.997, 16.024], ["Co", 4.699, 2.533, 16.251], ["Co", 0.939, 2.545, 16.388], ["Si", 0.941, 8.245, 16.54], ["Si", 4.698, 8.264, 16.56], ["Si", 2.819, 6.456, 16.728], ["Si", 6.58, 6.457, 16.73], ["Co", -0.942, 12.121, 16.995], ["Co", 2.822, 12.093, 17.029], ["Si", 4.7, 4.679, 17.108], ["Si", 0.941, 4.701, 17.134], ["Si", 6.547, 2.749, 17.625], ["Si", 2.851, 2.75, 17.625], ["Co", -0.937, 8.508, 17.785], ["Co", 2.818, 8.503, 17.788], ["Si", 4.699, 0.865, 17.975], ["Si", 0.94, 0.853, 17.99], ["Si", 4.703, 12.442, 18.341], ["Si", 0.936, 12.442, 18.338], ["Co", 2.832, 4.893, 18.419], ["Co", 6.567, 4.893, 18.419], ["Si", -0.94, 10.605, 18.72], ["Si", 2.819, 10.588, 18.74], ["Si", 0.939, 8.781, 19.098], ["Si", 4.701, 8.782, 19.1], ["Co", 6.568, 1.144, 19.259], ["Co", 2.829, 1.144, 19.256], ["Si", -0.937, 6.946, 19.457], ["Si", 2.817, 6.944, 19.459], ["Si", 0.941, 5.111, 19.77], ["Si", 4.699, 5.11, 19.784], ["Co", 4.702, 10.885, 20.026], ["Co", 0.936, 10.886, 20.025], ["Si", 6.578, 3.296, 20.146], ["Si", 2.82, 3.295, 20.145], ["Si", 0.94, 1.417, 20.558], ["Si", 4.698, 1.419, 20.571], ["Co", 4.7, 7.198, 20.759], ["Co", 0.939, 7.196, 20.761], ["Si", 4.699, 12.995, 20.941], ["Si", 0.938, 12.994, 20.941], ["Si", -0.939, 11.153, 21.323], ["Si", 2.819, 11.151, 21.321], ["Co", 4.698, 3.535, 21.461], ["Co", 0.94, 3.535, 21.456], ["Si", 4.698, 9.306, 21.696], ["Si", 0.94, 9.305, 21.693], ["Si", -0.94, 7.466, 22.058], ["Si", 2.819, 7.466, 22.058], ["Co", 2.819, 13.262, 22.24], ["Co", -0.94, 13.266, 22.239], ["Si", 4.698, 5.624, 22.429], ["Si", 0.939, 5.622, 22.427], ["Si", 6.578, 3.787, 22.779], ["Si", 2.818, 3.787, 22.779], ["Co", 2.819, 9.57, 22.987], ["Co", -0.94, 9.571, 22.987], ["Si", 4.698, 1.957, 23.157], ["Si", 0.939, 1.961, 23.154], ["Si", 6.577, 0.106, 23.542], ["Si", 2.819, 0.106, 23.542], ["Co", 2.819, 5.885, 23.725], ["Co", 6.577, 5.885, 23.726], ["Si", 2.819, 11.679, 23.91], ["Si", -0.94, 11.681, 23.908], ["Si", 4.698, 9.837, 24.281], ["Si", 0.939, 9.836, 24.281], ["Co", 2.818, 2.211, 24.463], ["Co", 6.578, 2.211, 24.463]], "upper_crystal": {"fills_the_heights_above_A": 24.563, "vectors_A": [[3.7587, 0.0, 0.0], [-1.8793, 13.4211, 0.0], [0.0, -3.6842, 0.7443]], "atoms_A": [["Co", -0.94, 12.204, 17.026], ["Si", -0.94, 10.625, 18.701], ["Si", -0.94, 7.468, 22.051]]}}, "notes_on_the_results": {"doubts": ["The bicrystal in which it was searched was distorted even in its grains' middles, so thicker grains may have another form."]}, "run_times": ["r²SCAN relaxation between two leads, in our DFT code (307 atoms): 1,018 s on 32 vCPUs (AMD EPYC).", "r²SCAN transmission in our DFT code (437 atoms): 616 s on one H100.", "PBEsol transmission in our DFT code (437 atoms): 597 s on one H100.", "LAK transmission in our DFT code (437 atoms): 593 s on one H100."]}